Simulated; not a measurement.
{"formula": "CaBi2S4", "space_group": "R-3m", "property": "relaxed structure and formation energy", "method": {"name": "r²SCAN+rVV10", "program": "dft", "known_error": "On layered crystals in our tests, it missed measured formation enthalpies by 0.08 eV per atom and volumes by 1.9% on average. Its competing phases and elements may have used any of our builds. Put on one zero, their energies agreed within 0.13 meV per atom in nine of ten, but about one magnetic run in fifty ended in another state."}, "notes": ["The values with spin–orbit coupling rest on a further run, with no atom moved. All the others leave it out. In our tests on four compounds of Pb, formation energies lay 0.12 eV per atom below measured enthalpies on average without the coupling, and 0.03 below with it.", "The hull is built from a list of measured and predicted phases of these elements, in the same method. Most of those were relaxed by a learned potential and then loosely by DFT, which in a few left the potential's cell as it was.", "Without spin–orbit coupling, which lowers free atoms of Tl, Pb, Bi and Po, the cohesive energy is too high.", "A label such as S1 counts that element's sites, in the structure's order.", "The formation energy is relative to fcc Ca, rhombohedral Bi and orthorhombic S₈.", "Our list of phases has no other structure of this formula, so none was compared.", "Without spin–orbit coupling, the gap in r²SCAN+rVV10 of a compound of Pb, Bi or Po can be far wider than the real one, as it is in PbTe and Bi₂Te₃.", "With spin–orbit coupling a gap in r²SCAN+rVV10 is usually too narrow, so it needn't be nearer the real one than the gap without."], "values": {"formation_energy_eV_per_atom": -0.996, "energy_above_hull_meV_per_atom": 38, "cohesive_energy_eV_per_atom": 3.8, "band_gap_eV": 1.53, "gap_is_direct": true, "least_direct_gap_eV": 1.53, "density_g_per_cm3": 5.48, "volume_Å3_per_atom": 25.36, "magnetic_order": "none", "formation_energy_with_spin_orbit_eV_per_atom": -0.903, "band_gap_with_spin_orbit_eV": 0.84, "least_direct_gap_with_spin_orbit_eV": 0.84, "dimensions_of_bonding": 2, "is_polar": false, "nearest_neighbours_Å": {"Bi–S": 2.72, "Ca–S": 2.83}, "neighbours": {"Ca": "6 S at 2.83 Å [CaS₆ octahedron]", "Bi": "6 S (3 at 2.72 and 3 at 3.00 Å)", "S1": "3 Bi at 2.72 Å", "S2": "3 Ca at 2.83 Å and 3 Bi at 3.00 Å"}, "lowest_mixture_of_other_formulas": [{"formula": "Bi2S3", "space_group": "Pnma", "share_of_atoms": 0.714, "formation_energy_eV_per_atom": -0.454, "structure_is_from": "the Materials Project"}, {"formula": "CaS", "space_group": "Fm-3m", "share_of_atoms": 0.286, "formation_energy_eV_per_atom": -2.485, "structure_is_from": "the Materials Project"}], "energy_above_that_mixture_meV_per_atom": 38}, "structure": {"cell": {"a": 4.021, "c": 38.031}, "sites": [["Ca", "3a", 0, 0, 0], ["Bi", "6c", 0, 0, 0.4258], ["S", "6c", 0, 0, 0.1298], ["S", "6c", 0, 0, 0.291]], "relaxed_in": "r²SCAN+rVV10", "before_relaxation": {"source": "a guess, made by putting other elements into a structure that a learned potential had relaxed, and scaling its cell", "space_group": "R-3m", "cell": {"a": 4.069, "c": 40.41}, "sites": [["Ca", "3a", 0, 0, 0], ["Bi", "6c", 0, 0, 0.4226], ["S", "6c", 0, 0, 0.1234], ["S", "6c", 0, 0, 0.2899]]}}, "notes_on_the_results": {"notes": ["DFT reaches this structure both by itself and after a learned potential has taken the relaxation's first steps. No distortion of lower symmetry was looked for, except any that an order of spins or orbitals brings, so the crystal may be unstable against one.", "Through its 6 S, Ca shares edges with 6 Ca and 6 Bi, and corners with 6 Bi. Through its 6 S, Bi shares edges with 3 Ca and 6 Bi, and corners with 3 Ca.", "The strongest bonds, judged by their lengths, form layers, and the shortest contact between those is S–S at 3.64 Å.", "No moments survive from a start with parallel spins.", "The band gap is direct, at Γ."]}, "run_times": {"relaxation_and_ground_state": ["The learned potential PET-MAD, first guess at the structure, which DFT may not use (7 atoms): 11 s on 4 vCPUs (Intel Xeon).", "r²SCAN+rVV10 single point, 3 runs (7 atoms): from 5 s (49 k-points) to 8 s (64 k-points, spin-polarised) on 4 vCPUs (AMD EPYC), summing to 20 s.", "r²SCAN+rVV10 relaxation, 3 runs (7 atoms): from 9 s (49 k-points, 6 steps) to 17 s (64 k-points, 7 steps) on 4 vCPUs (AMD EPYC), summing to 37 s.", "r²SCAN+rVV10 relaxation (7 atoms, 256 k-points, 2 steps): 5 s on 16 vCPUs (AMD EPYC).", "r²SCAN+rVV10 single point with band energies, 2 runs (7 atoms, 64 k-points): 5 s (bands at 3 k-points) and 9 s (bands at 48 k-points) on 4 vCPUs (AMD EPYC).", "r²SCAN+rVV10+SOC single point with band energies (7 atoms, 49 k-points, bands at 6 k-points): 9 s on 4 vCPUs (AMD EPYC).", "r²SCAN+rVV10+SOC single point with band energies (7 atoms, 49 k-points, with a search for the band edges over many further k-points): 8 s on 16 vCPUs (AMD EPYC).", "Together these used 9.5 vCPU-minutes."]}}